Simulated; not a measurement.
{"formula": "Sc6MoO12", "space_group": "R-3", "property": "point defect", "of": {"defect": "Cl on O's site", "site": ["O", "18f", 0.0251, 0.185, 0.8798]}, "method": {"name": "r²SCAN supercell at one k-point, searched from several starting structures in PBEsol, corrected for its size, and set against HSE06's band edges", "program": "VASP 6.6.1, with our DFT code for the band edges and the permittivity, and pydefect 0.10.1 for the correction"}, "notes": ["Charges from +1 to −1 were calculated, in a supercell of 114 atoms whose images lie 11.0 Å apart. There, at one mean-value k-point, away from Γ, VASP relaxed eleven defect structures with PBEsol, and then, with r²SCAN, the best at each charge that the defect held. A relaxation stops, often at its first step in the second functional, once it is predicted to gain under 4 meV more in the first or 8 meV in the second, and that gain is counted. One that runs out of steps may have up to 50 meV left. The size correction (after Kumagai and Oba) uses a static permittivity of 26 to 48 by axis. Of two sites it is on the one that is lowest at a charge of +1, by 0.54 eV in PBEsol. Its other charges were started only there, and on another site its levels may differ.", "Only the nearest neighbours are listed, so longer bonds may be left out.", "The remaining notes are on the crystal's structure and ground state.", "The gap in r²SCAN is typically 20 to 30% too narrow, by our tests."], "caution": "Some of these results are doubtful; see the notes after them.", "structure": {"cell": {"a": 9.228, "c": 8.729}, "sites": [["Sc", "18f", 0.0336, 0.2504, 0.6391], ["Mo", "3a", 0, 0, 0], ["O", "18f", 0.0251, 0.185, 0.8798], ["O", "18f", 0.0245, 0.217, 0.3946]], "relaxed_in": "r²SCAN", "starting_structure": "a calculated one from the Alexandria database"}, "values": {"stable_charges": null, "transition_levels": null, "formation_energy_with_fermi_level_at_valence_band_top_eV": null, "formation_energy_with_fermi_level_in_mid_gap_eV": null}, "ground_state": {"method": "r²SCAN", "program": "our DFT code", "energy_above_hull_meV_per_atom": 9, "magnetic_order": "none"}, "notes_on_the_results": {"notes": ["The band edges are HSE06's, by our DFT code, 3.8 eV apart. Aligned by the mean electrostatic potential, HSE06's valence-band top lies 0.66 eV below r²SCAN's, and its conduction-band bottom 0.33 eV above r²SCAN's, whose gap is 2.81 eV with the supercell's settings. Unless it is said below, a deep level stays put while those edges move, so its depth changes by that edge's shift.", "The defect's levels aren't settled, since at a charge of −1 a run didn't finish or didn't settle.", "The study goes on without counting those runs of the defect, so none of the numbers below is settled. That leaves no calculated state at a charge of −1, though one there may be stable. It may lie far lower, so any formation energy below may be far too high, and any charge beyond those that were calculated is a guess. As the Fermi level rises through the gap, the defect's charge goes from +1 to 0. (+1/0) lies 2.96 eV above the valence-band top and 0.84 eV below the conduction-band bottom: its electron traps itself on a single Mo (one with 1 Cl and 5 O neighbours). That comes from the closed shell's own orbital, counted from the band edge, which avoids the self-interaction that spreads such a carrier. This level moves with that edge, so HSE06's shift is no part of its depth.", "At a charge of +1, it has 3 Sc at 2.41 to 2.66 Å, 1 Mo at 2.44 Å and 7 O at 2.71 to 2.89 Å, where O had 1 Mo at 1.92 Å, 3 Sc at 2.18 to 2.69 Å and 7 O at 2.64 to 2.96 Å. At a charge of 0 the defect has the trapped electron. 70% of its orbital is on one Mo. The Mo's 5 bonds to O, of 1.78 to 1.92 Å, lengthen by between 0.01 and 0.08 Å, and its bond to Cl, of 2.44 Å, shortens by 0.02 Å.", "Formation energy, not settled: 0.86 eV with the Fermi level in mid-gap (−1.04 eV at the valence-band top and 1.92 eV at the conduction-band bottom), under the conditions of growth that favour the defect most, with chemical potentials, counted from the elements at 0 K, of −1.36 eV for Cl and −2.36 eV for O, in equilibrium with solid Sc₂O₃ from the Materials Project, solid Sc₂Mo₃O₁₂ from the Materials Project, solid MoO₂ from the Materials Project and solid ScOCl (structure by analogy). Where the energy is below zero, the defect would form until it had moved the Fermi level. These energies put the crystal 9 meV per atom above its competing phases of other formulas, which is within the functional's error, so it is taken as level with them, which narrows the chemical potentials' range or fixes them.", "At a charge of 0 the defect can capture a hole from the valence-band top, which frees 2.96 eV. Its luminescence isn't settled, since its levels aren't, so these numbers are only for information. The atoms then move, by 1.8 amu^½ Å in mass-weighted distance, and give 0.84 eV to phonons, so the emission peaks at 2.13 eV. Of that relaxation, 0.29 eV is the correction for the cell's size, mostly for the ions' polarisation beyond it. The motion and its forces are only those within the cell. By the forces that set off that motion, the phonons' mean energy is 74 meV, and so the Huang–Rhys factor is 11. That makes the band 0.58 eV wide at half its height in the cold, and 0.62 eV at 300 K. The two states' parabolas cross 1.4 eV up, which is the classical barrier to capture without light. Any error in HSE06's gap passes into these energies.", "At a charge of −1 at least one starting structure didn't settle, or rearranged the whole cell, and is left out. At a charge of −1 the extra electrons spread widely from each of the search's usual starting structures that settled in PBEsol, whose conduction band lies too low. So four distorted starting structures were relaxed again at a k-point where that band lies 0.07 eV higher. None gave a settled structure with those electrons localised in the gap. A DX centre isn't ruled out."], "on_the_method": {"known_error": "Twenty donors' levels were 0.15 eV from measured ones on average, but the seven deeper than 0.1 eV were 0.4 off and the worst 1.4; formation energies were 0.5 eV off for Schottky and Frenkel pairs, nearly all in halides, and a like calculation of neutral oxygen vacancies was 0.8 eV off."}}, "run_times": {"this_property": ["Our DFT code, r²SCAN single point (19 atoms, 54 k-points): 12 s on 4 vCPUs (Intel Xeon 6975P-C).", "Our DFT code, HSE06 single point with band energies (19 atoms, 54 k-points, bands at 6 k-points): 1.7 min on 16 vCPUs (AMD EPYC).", "Our DFT code, r²SCAN single point with band energies (19 atoms, 100 k-points, bands at 4 k-points): 14 s on 4 vCPUs (Intel Xeon Platinum 8488C).", "Our DFT code, r²SCAN DFPT Γ-point phonons, permittivity and Born charges with their ground state (19 atoms, 81 k-points, further k-points of its own for the field's response): 41 s on 16 vCPUs (AMD EPYC).", "pydefect, finite-size charge corrections, 10 runs: 2 to 4 s each on 4 vCPUs, summing to 26 s.", "Its runs, timed or not, include those on the perfect crystal, and any on an element, but not those behind its hull of competing phases."]}}